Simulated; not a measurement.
{"formula": "TcCl3", "space_group": "C2/m", "property": "magnetic ground state among collinear orders", "method": {"name": "r²SCAN+rVV10", "program": "dft", "known_error": "On insulators without a U in our tests, it told rightly whether a magnet has a net moment or is an antiferromagnet in 124 of 135, missed measured ordered moments by 0.4 μB on average, and gave an order to 9 of 22 that really have none. Its competing phases and elements may have used one too. Put on one zero, their energies agreed within 0.13 meV per atom in nine of ten, but about one magnetic run in fifty ended in another state."}, "notes": ["The moments are spins alone, and a site's is that within a sphere whose radius is about 0.4 of its atom's shortest bond. That holds only a third to three quarters of a 4d or 5d ion's spin.", "A label such as Cl1 counts that element's sites, in the structure's order.", "A real form can lie above another if it is made at high pressure or temperature. DFT can also misrank two forms, as r²SCAN puts rutile above anatase, and hcp Co above bcc.", "Without a U, the gap in r²SCAN+rVV10 of a compound with moments on an open d shell can be several times too narrow."], "caution": "Some of these results are doubtful; see the notes after them.", "structure": {"cell": {"a": 6.027, "b": 9.573, "c": 6.208, "beta": 107.9}, "sites": [["Tc", "4g", 0, 0.1408, 0], ["Cl", "4i", 0.249, 0, 0.2695], ["Cl", "8j", 0.2349, 0.3306, 0.2201]], "relaxed_in": "r²SCAN+rVV10", "starting_structure": "a measured one from the Crystallography Open Database"}, "values": {"magnetic_order": "antiferromagnetic", "kind_of_order_is_decided_in_this_method": false, "net_moment_μB_per_formula_unit": 0.0, "site_moments_μB": {"Tc": [0.71, -0.71], "Cl1": [0.04, -0.04]}, "list_of_orders": [{"order": "the ground state's order (spins opposed in none of the Tc–Tc pairs at 2.70 Å, none at 3.67 Å, all at 6.21 Å and none at 6.88 Å)", "energy_meV_per_magnetic_atom": -0.7}, {"order": "parallel spins", "energy_meV_per_magnetic_atom": 0}, {"order": "spins opposed in none of the Tc–Tc pairs at 2.70 Å, half at 3.67 Å, all at 6.21 Å and none at 6.88 Å", "energy_meV_per_magnetic_atom": 0.2}, {"order": "spins opposed in none of the Tc–Tc pairs at 2.70 Å, half at 3.67 Å, all at 6.21 Å and all at 6.88 Å", "energy_meV_per_magnetic_atom": 0.5}, {"order": "spins opposed in all of the Tc–Tc pairs at 2.70 Å, half at 3.67 Å, none at 6.21 Å and none at 6.88 Å", "energy_meV_per_magnetic_atom": 114}]}, "ground_state": {"method": "r²SCAN+rVV10", "program": "dft", "energy_above_hull_meV_per_atom": 18}, "notes_on_the_results": {"notes": ["By their coarse meshes of k-points, the list's energies can be several meV off.", "The crystal lies 18 meV per atom above another structure of this formula, a measured one (COD 4103494) in space group R-3m.", "The magnetic order is undecided, since the lowest states are too close to rank with confidence. One of them has a net moment of 1.0 μB per formula unit, and the values are for another. Spins are parallel out to 6.03 Å, and opposed in all of the Tc–Tc pairs at 6.21 Å and in all at 6.36 Å. The spins form alternating (001) layers, 5.9 Å apart.", "This is the lowest state found from 16 collinear starts. The list's distances and energies, per Tc, are from rougher runs with fewer k-points, on the structure relaxed from parallel spins. With the full k-points, and relaxed only where that promised a gain, this state lies 0.6 meV per Tc below parallel spins. Relaxing this order promised next to no gain, so its structure is the one to which the parallel start relaxed. The list leaves out further states, from +0.5 up."]}}